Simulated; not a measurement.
{"material": "amorphous Zn₀.₈La₀.₂O₁.₁ on monolayer MoSe₂", "family": "amorphous insulators on monolayer channels", "design": {"channel": "MoSe2", "host": "Zn", "guest": "La", "share": 0.2, "nitrogen": 0}, "what": "one periodic stack of amorphous Zn₀.₈La₀.₂O₁.₁ and monolayer MoSe₂, with two interfaces", "formula": "La14Mo12Zn56H8O81Se24", "method": "A stack is periodic, with one perfect trigonal prismatic sheet of 12 formula units between the two faces of a film of the insulator. The film was melted and quenched alone by the learned potential PET-MAD, with every mass set to 25 u, and four hydrogens on each face, which extra anions balance (two H₂O in an oxide). Restraints kept it within 21 Å, the anions apart, and each hydrogen on an anion near its face. That potential, with D3's dispersion, laid the sheet on the film and set the stack's height. Then r²SCAN+rVV10 relaxed its atoms for up to about eight steps at Γ, and r²SCAN at one other k-point lined up the sheet and the film's middle by the potentials at their atoms. The insulator's edges are medians over 6 cells of the glass alone, which PET-MAD quenched and r²SCAN relaxed. They are from PBE0 with 1/ε∞ of exact exchange, in one snapshot of PET-MAD's zero-point and 300 K vibrations. The sheet is cut from the 2H crystal, as r²SCAN+rVV10 relaxes that. Its edges are the free sheet's in HSE06, each moved as spin–orbit coupling moves r²SCAN's. The code is our DFT code, but for the crystal, the spin–orbit shifts and the glass's ε∞, which are VASP's.", "check_against_measurements": {"summary": "This method failed its check, against 20 barriers for holes by photoemission on MoS₂ and WS₂ of one or more layers. A change of insulator was 1.31 eV off (root mean square), where 0.5 was allowed and predicting no change gives 1.28. The values were 1.0 eV off, and the worst, one each of TiO₂ and ZnO, 2.5 eV. Three changes of channel on silica were 0.95 eV off, against 0.57. Six conduction edges by internal photoemission were from 0.4 eV too low to 1.4 eV too high. These figures are from before hydrogen was tethered to the anions in the melt. The channel's gap, which the barrier for electrons subtracts, is unchecked, as are the density, the permittivity and the bonds.", "properties": {}}, "caveats": ["The barriers rest on the dipoles of the film's faces, which the potential and the assumed amount of hydrogen set, and the standard errors leave that out. The potential feels no long-range field, and nothing keeps a film unpolarised. So a stack's barriers are for the film's middle, between faces whose own can differ by 2 eV. An insulator that is grown on a sheet may meet it quite differently, and its screening of the sheet's gap isn't included.", "A stack has a gap if r²SCAN gives it over 0.3 eV at its one k-point. The others are averaged in, and the mean is unsound if they are the majority.", "By our own rule, a cell is partly crystallised if its cations' strongest Bragg peak is over half a perfect crystal's. Glassy ones have 0.15 to 0.4 of it, and some lie between.", "The hybrid's gaps of these glasses can miss those of real films by about 2 eV either way. Silica's is 9.9 eV against a measured 8.9 (Afanas'ev and Stesmans, 2000).", "The quick quench leaves defects in some films, such as molecules of water, or silicon with under four anions."], "this_stack": {"electron_barrier_ev": 0.815, "hole_barrier_ev": 1.025, "r2scan_gap_at_one_k_point_ev": 1.663}, "mean_of_all_stacks": {"electron_barrier_ev": 1.01, "hole_barrier_ev": 0.829, "percent_with_a_gap": 100.0}, "partly_crystallised": false, "strongest_bragg_peak_of_the_cations": 0.189, "closest_pair_across_without_hydrogen": {"atoms": "Se–O", "angstrom": 2.87}, "hydrogens_on_no_anion": 0, "oxygens_with_two_or_more_hydrogens": 0, "quench_ps": 16.5, "structure_from_learned_potential": {"lattice_angstrom": [[11.46, 0.0, 0.0], [-5.73, 9.924, 0.0], [0.0, 0.0, 27.085]], "sites_fractional": [["Mo", 0.1363, 0.6212, 0.0577], ["Se", 0.8017, 0.2869, 0.9963], ["Se", 0.8042, 0.2896, 0.1193], ["Mo", 0.303, 0.9548, 0.0592], ["Se", 0.9699, 0.6213, 0.9965], ["Se", 0.9698, 0.621, 0.1187], ["Mo", 0.1348, 0.1196, 0.0589], ["Se", 0.8027, 0.7875, 0.9965], ["Se", 0.7992, 0.7824, 0.1163], ["Mo", 0.3024, 0.4552, 0.0583], ["Se", 0.9698, 0.1211, 0.997], ["Se", 0.9684, 0.1235, 0.1179], ["Mo", 0.4694, 0.7872, 0.0579], ["Se", 0.1363, 0.4548, 0.9963], ["Se", 0.1355, 0.4547, 0.1189], ["Mo", 0.4711, 0.2871, 0.0593], ["Se", 0.1378, 0.9554, 0.997], ["Se", 0.134, 0.9531, 0.12], ["Mo", 0.6332, 0.6175, 0.0565], ["Se", 0.3019, 0.2854, 0.9994], ["Se", 0.3028, 0.2882, 0.1195], ["Mo", 0.8021, 0.9541, 0.0576], ["Se", 0.4665, 0.6195, 0.9964], ["Se", 0.4702, 0.621, 0.1191], ["Mo", 0.6369, 0.1215, 0.0589], ["Se", 0.3034, 0.7895, 0.9971], ["Se", 0.3027, 0.7868, 0.1194], ["Mo", 0.803, 0.4541, 0.0576], ["Se", 0.4699, 0.1204, 0.9986], ["Se", 0.4701, 0.1207, 0.1207], ["Mo", 0.9701, 0.787, 0.0575], ["Se", 0.6349, 0.451, 0.9962], ["Se", 0.6376, 0.4559, 0.1191], ["Mo", 0.9693, 0.2894, 0.0573], ["Se", 0.6359, 0.9552, 0.9968], ["Se", 0.6368, 0.9532, 0.1194], ["Zn", 0.0088, 0.8742, 0.4785], ["O", 0.3708, 0.7632, 0.5134], ["O", 0.2973, 0.202, 0.8163], ["Zn", 0.9014, 0.2444, 0.7583], ["O", 0.9999, 0.1354, 0.8733], ["O", 0.1482, 0.6574, 0.809], ["O", 0.8703, 0.9541, 0.3771], ["O", 0.4564, 0.1661, 0.8859], ["O", 0.5616, 0.6268, 0.5083], ["Zn", 0.1133, 0.8743, 0.329], ["Zn", 0.3415, 0.6232, 0.7035], ["O", 0.736, 0.859, 0.7968], ["Zn", 0.5292, 0.6168, 0.639], ["O", 0.6279, 0.869, 0.4296], ["Zn", 0.5993, 0.4334, 0.381], ["La", 0.6978, 0.9953, 0.3332], ["Zn", 0.1, 0.6787, 0.2468], ["O", 0.812, 0.7549, 0.8755], ["O", 0.1847, 0.5691, 0.2402], ["Zn", 0.2299, 0.1281, 0.4053], ["O", 0.8631, 0.1952, 0.3852], ["O", 0.2369, 0.4489, 0.5357], ["Zn", 0.7229, 0.6744, 0.4635], ["O", 0.5073, 0.762, 0.3251], ["La", 0.1787, 0.3185, 0.831], ["O", 0.9322, 0.6616, 0.2402], ["O", 0.1466, 0.8482, 0.5106], ["Zn", 0.8758, 0.8126, 0.6306], ["O", 0.7442, 0.4102, 0.4126], ["O", 0.8924, 0.7191, 0.7839], ["Zn", 0.9218, 0.8236, 0.2457], ["Zn", 0.7104, 0.672, 0.8099], ["O", 0.9937, 0.7324, 0.6593], ["Zn", 0.5044, 0.3392, 0.8431], ["Zn", 0.2223, 0.1575, 0.2915], ["Zn", 0.4635, 0.2893, 0.4752], ["Zn", 0.0983, 0.5328, 0.7543], ["Zn", 0.5454, 0.702, 0.3874], ["O", 0.6557, 0.3325, 0.8135], ["O", 0.5262, 0.6473, 0.7105], ["Zn", 0.048, 0.1285, 0.5817], ["O", 0.3858, 0.2026, 0.2587], ["O", 0.3389, 0.3161, 0.7146], ["O", 0.0544, 0.9757, 0.6038], ["O", 0.7227, 0.127, 0.7343], ["Zn", 0.4139, 0.4646, 0.5403], ["O", 0.9741, 0.1756, 0.5302], ["O", 0.6663, 0.6311, 0.3952], ["O", 0.4572, 0.8292, 0.7921], ["La", 0.9578, 0.9549, 0.8236], ["O", 0.5978, 0.0215, 0.2552], ["Zn", 0.0258, 0.3643, 0.3798], ["O", 0.3687, 0.5925, 0.4188], ["Zn", 0.8073, 0.5858, 0.2939], ["O", 0.7259, 0.3569, 0.6316], ["Zn", 0.8228, 0.4157, 0.8411], ["O", 0.7929, 0.6519, 0.5845], ["Zn", 0.7213, 0.2314, 0.4073], ["Zn", 0.2873, 0.0576, 0.8601], ["Zn", 0.9558, 0.7895, 0.721], ["Zn", 0.494, 0.3874, 0.2712], ["La", 0.5576, 0.1447, 0.6659], ["La", 0.2882, 0.8782, 0.766], ["O", 0.8887, 0.1218, 0.2888], ["O", 0.3101, 0.821, 0.413], ["O", 0.6499, 0.7997, 0.6135], ["Zn", 0.8967, 0.4158, 0.6567], ["O", 0.8334, 0.8521, 0.5006], ["O", 0.893, 0.9392, 0.2006], ["Zn", 0.4981, 0.7408, 0.4746], ["Zn", 0.9865, 0.0962, 0.2402], ["Zn", 0.2375, 0.4381, 0.2706], ["O", 0.5768, 0.7599, 0.8897], ["O", 0.4953, 0.4533, 0.6058], ["Zn", 0.3078, 0.8698, 0.4795], ["Zn", 0.1381, 0.6794, 0.6533], ["La", 0.9982, 0.6683, 0.5619], ["O", 0.0635, 0.545, 0.3989], ["Zn", 0.9251, 0.5911, 0.4035], ["La", 0.6661, 0.8916, 0.7166], ["O", 0.1574, 0.2749, 0.6278], ["O", 0.461, 0.1024, 0.7502], ["Zn", 0.3633, 0.1916, 0.7519], ["O", 0.4239, 0.0829, 0.4747], ["O", 0.1254, 0.3397, 0.4394], ["O", 0.1545, 0.9661, 0.7228], ["O", 0.9441, 0.5603, 0.8805], ["Zn", 0.6101, 0.8938, 0.8374], ["La", 0.4464, 0.8291, 0.5965], ["O", 0.3433, 0.6034, 0.6323], ["O", 0.7518, 0.7394, 0.2869], ["La", 0.1843, 0.5548, 0.4736], ["Zn", 0.857, 0.1676, 0.8625], ["Zn", 0.5958, 0.1577, 0.5188], ["La", 0.8486, 0.0364, 0.4546], ["Zn", 0.0943, 0.5348, 0.8714], ["Zn", 0.9949, 0.1197, 0.3438], ["O", 0.5306, 0.5218, 0.8144], ["O", 0.4008, 0.3878, 0.8924], ["O", 0.3247, 0.2649, 0.5242], ["O", 0.8877, 0.6576, 0.468], ["La", 0.0876, 0.1254, 0.6967], ["La", 0.2701, 0.6804, 0.3478], ["Zn", 0.5643, 0.6674, 0.2813], ["O", 0.9774, 0.395, 0.7133], ["O", 0.9561, 0.348, 0.8277], ["O", 0.1892, 0.4491, 0.3367], ["Zn", 0.2849, 0.3973, 0.3923], ["O", 0.4272, 0.5039, 0.2575], ["O", 0.4169, 0.3264, 0.4115], ["O", 0.2247, 0.6981, 0.7131], ["Zn", 0.4139, 0.0176, 0.404], ["O", 0.9467, 0.7108, 0.349], ["La", 0.4233, 0.0445, 0.2892], ["Zn", 0.6619, 0.4485, 0.5882], ["O", 0.1835, 0.2162, 0.3527], ["Zn", 0.0099, 0.7074, 0.8339], ["O", 0.1627, 0.2601, 0.2368], ["O", 0.0517, 0.5194, 0.6123], ["Zn", 0.1618, 0.2528, 0.4934], ["O", 0.5715, 0.1008, 0.3629], ["O", 0.5074, 0.0637, 0.5777], ["O", 0.2667, 0.5017, 0.7651], ["O", 0.3383, 0.1302, 0.6405], ["Zn", 0.6281, 0.158, 0.7904], ["La", 0.2974, 0.0569, 0.556], ["O", 0.2294, 0.8206, 0.2891], ["O", 0.2633, 0.5382, 0.8717], ["O", 0.7438, 0.1815, 0.48], ["O", 0.1028, 0.0642, 0.4593], ["O", 0.0147, 0.1594, 0.7689], ["O", 0.2321, 0.8359, 0.6075], ["Zn", 0.4381, 0.4852, 0.7515], ["Zn", 0.3491, 0.3072, 0.6409], ["O", 0.6441, 0.4339, 0.3115], ["Zn", 0.82, 0.7783, 0.3569], ["O", 0.9523, 0.4724, 0.5125], ["O", 0.6217, 0.354, 0.5209], ["Zn", 0.4548, 0.573, 0.8824], ["O", 0.1436, 0.9032, 0.8364], ["O", 0.6737, 0.0827, 0.8489], ["O", 0.2774, 0.0266, 0.3599], ["Zn", 0.3307, 0.6543, 0.8132], ["Zn", 0.7079, 0.7512, 0.5542], ["O", 0.5076, 0.9272, 0.6734], ["Zn", 0.1757, 0.9351, 0.6521], ["Zn", 0.7857, 0.4534, 0.4827], ["O", 0.8801, 0.9049, 0.6925], ["Zn", 0.9079, 0.2938, 0.5188], ["Zn", 0.1813, 0.4513, 0.6034], ["O", 0.0649, 0.9784, 0.2821], ["H", 0.7993, 0.9125, 0.1987], ["H", 0.2156, 0.5788, 0.2065], ["H", 0.2189, 0.2676, 0.209], ["H", 0.6648, 0.0676, 0.2302], ["H", 0.5192, 0.1328, 0.8839], ["H", 0.3894, 0.3528, 0.9256], ["H", 0.6653, 0.7662, 0.8929], ["H", 0.8256, 0.7001, 0.8992]]}, "structure_after_r2scan": {"lattice_angstrom": [[11.46, 0.0, 0.0], [-5.73, 9.924, 0.0], [0.0, 0.0, 27.085]], "sites_fractional": [["Mo", 0.0546, 0.5769, 0.0546], ["Se", 0.7204, 0.2444, 0.9929], ["Se", 0.7236, 0.2435, 0.1161], ["Mo", 0.2218, 0.9103, 0.0551], ["Se", 0.8877, 0.5778, 0.994], ["Se", 0.8895, 0.5768, 0.1172], ["Mo", 0.0537, 0.0758, 0.0544], ["Se", 0.7214, 0.7425, 0.9952], ["Se", 0.7214, 0.7441, 0.1171], ["Mo", 0.2215, 0.4111, 0.0544], ["Se", 0.8864, 0.0752, 0.9927], ["Se", 0.8888, 0.0813, 0.1147], ["Mo", 0.3889, 0.7443, 0.0551], ["Se", 0.0563, 0.4126, 0.992], ["Se", 0.0544, 0.4099, 0.1157], ["Mo", 0.3896, 0.2433, 0.0554], ["Se", 0.0541, 0.9088, 0.9934], ["Se", 0.0569, 0.9115, 0.1162], ["Mo", 0.5548, 0.5765, 0.0563], ["Se", 0.2215, 0.2424, 0.9937], ["Se", 0.2213, 0.2433, 0.1152], ["Mo", 0.7208, 0.9106, 0.0552], ["Se", 0.3904, 0.5782, 0.9941], ["Se", 0.3868, 0.5765, 0.1168], ["Mo", 0.555, 0.0767, 0.0551], ["Se", 0.2221, 0.744, 0.9933], ["Se", 0.2209, 0.7433, 0.1164], ["Mo", 0.723, 0.411, 0.0557], ["Se", 0.3878, 0.0761, 0.9941], ["Se", 0.3888, 0.0764, 0.1169], ["Mo", 0.8889, 0.7435, 0.056], ["Se", 0.5577, 0.4116, 0.995], ["Se", 0.5557, 0.4096, 0.1175], ["Mo", 0.889, 0.2454, 0.0533], ["Se", 0.5548, 0.9108, 0.9934], ["Se", 0.5549, 0.9107, 0.1168], ["Zn", 0.0282, 0.884, 0.4771], ["O", 0.3877, 0.7704, 0.5142], ["O", 0.3097, 0.2108, 0.8183], ["Zn", 0.9105, 0.2537, 0.7624], ["O", 0.0098, 0.1454, 0.8772], ["O", 0.1568, 0.661, 0.8088], ["O", 0.8852, 0.9541, 0.376], ["O", 0.4745, 0.1791, 0.8885], ["O", 0.5802, 0.6323, 0.5074], ["Zn", 0.1391, 0.8827, 0.3303], ["Zn", 0.3552, 0.6236, 0.7033], ["O", 0.7493, 0.8719, 0.8031], ["Zn", 0.5512, 0.6286, 0.6401], ["O", 0.6472, 0.879, 0.4304], ["Zn", 0.6211, 0.4405, 0.3793], ["La", 0.7234, 0.0107, 0.3334], ["Zn", 0.1304, 0.6928, 0.246], ["O", 0.8251, 0.7634, 0.8797], ["O", 0.2231, 0.59, 0.2397], ["Zn", 0.2517, 0.1398, 0.4038], ["O", 0.8795, 0.2019, 0.3854], ["O", 0.2547, 0.4585, 0.5359], ["Zn", 0.7439, 0.6824, 0.4618], ["O", 0.5327, 0.774, 0.3244], ["La", 0.1898, 0.3255, 0.8341], ["O", 0.9625, 0.6746, 0.2383], ["O", 0.1659, 0.8645, 0.5124], ["Zn", 0.88, 0.8311, 0.6315], ["O", 0.7643, 0.4199, 0.4129], ["O", 0.9074, 0.7349, 0.7865], ["Zn", 0.9489, 0.8354, 0.2469], ["Zn", 0.7251, 0.6848, 0.8142], ["O", 0.0171, 0.7576, 0.6623], ["Zn", 0.5137, 0.3474, 0.8432], ["Zn", 0.2491, 0.1745, 0.2882], ["Zn", 0.4852, 0.2987, 0.4746], ["Zn", 0.1125, 0.5377, 0.7534], ["Zn", 0.5693, 0.715, 0.3874], ["O", 0.6682, 0.3443, 0.8148], ["O", 0.5413, 0.6533, 0.712], ["Zn", 0.071, 0.1487, 0.5819], ["O", 0.41, 0.2139, 0.2556], ["O", 0.3512, 0.3228, 0.7161], ["O", 0.065, 0.9932, 0.6083], ["O", 0.7326, 0.1333, 0.7388], ["Zn", 0.4311, 0.4724, 0.5409], ["O", 0.9952, 0.1862, 0.5285], ["O", 0.684, 0.6366, 0.394], ["O", 0.4694, 0.8367, 0.7952], ["La", 0.9748, 0.9669, 0.8268], ["O", 0.6228, 0.0373, 0.2553], ["Zn", 0.0482, 0.3632, 0.377], ["O", 0.3913, 0.605, 0.4181], ["Zn", 0.8335, 0.5936, 0.2914], ["O", 0.7397, 0.3639, 0.6337], ["Zn", 0.8325, 0.429, 0.8441], ["O", 0.8127, 0.6594, 0.5856], ["Zn", 0.7427, 0.2423, 0.4079], ["Zn", 0.3067, 0.0689, 0.8609], ["Zn", 0.9655, 0.8027, 0.7228], ["Zn", 0.5216, 0.3997, 0.2689], ["La", 0.5724, 0.1553, 0.6681], ["La", 0.3013, 0.8843, 0.7657], ["O", 0.914, 0.1272, 0.2877], ["O", 0.3228, 0.8267, 0.4142], ["O", 0.681, 0.8091, 0.6141], ["Zn", 0.9141, 0.427, 0.6566], ["O", 0.8512, 0.8586, 0.4991], ["O", 0.9107, 0.9412, 0.199], ["Zn", 0.5159, 0.7484, 0.4748], ["Zn", 0.0034, 0.1076, 0.2348], ["Zn", 0.2618, 0.448, 0.2694], ["O", 0.5856, 0.7648, 0.8947], ["O", 0.5132, 0.4632, 0.6068], ["Zn", 0.3244, 0.8782, 0.4807], ["Zn", 0.1572, 0.6999, 0.6554], ["La", 0.0181, 0.6825, 0.5627], ["O", 0.0828, 0.5462, 0.397], ["Zn", 0.9492, 0.5983, 0.403], ["La", 0.6752, 0.899, 0.7232], ["O", 0.176, 0.2924, 0.6289], ["O", 0.4701, 0.1085, 0.7529], ["Zn", 0.3485, 0.1767, 0.7511], ["O", 0.4454, 0.0915, 0.4757], ["O", 0.1506, 0.3486, 0.4377], ["O", 0.1758, 0.995, 0.7255], ["O", 0.9575, 0.5737, 0.8829], ["Zn", 0.6188, 0.9026, 0.8429], ["La", 0.4667, 0.8416, 0.5968], ["O", 0.3669, 0.6181, 0.6321], ["O", 0.7753, 0.7436, 0.2851], ["La", 0.2025, 0.5603, 0.4722], ["Zn", 0.8653, 0.175, 0.865], ["Zn", 0.6179, 0.1681, 0.5197], ["La", 0.8696, 0.046, 0.4535], ["Zn", 0.102, 0.5397, 0.8709], ["Zn", 0.0204, 0.0948, 0.337], ["O", 0.5437, 0.5344, 0.8173], ["O", 0.4053, 0.3928, 0.8937], ["O", 0.3447, 0.2746, 0.523], ["O", 0.9107, 0.6681, 0.4666], ["La", 0.0931, 0.1418, 0.6974], ["La", 0.2937, 0.6894, 0.3486], ["Zn", 0.5878, 0.6776, 0.2811], ["O", 0.9874, 0.3977, 0.7143], ["O", 0.9627, 0.356, 0.8313], ["O", 0.2149, 0.4592, 0.3356], ["Zn", 0.3095, 0.4074, 0.3909], ["O", 0.4522, 0.5145, 0.255], ["O", 0.4385, 0.3352, 0.4105], ["O", 0.2427, 0.7027, 0.7139], ["Zn", 0.4339, 0.024, 0.4053], ["O", 0.9704, 0.7183, 0.3478], ["La", 0.4489, 0.0596, 0.2904], ["Zn", 0.6795, 0.4574, 0.5889], ["O", 0.2046, 0.2236, 0.35], ["Zn", 0.0271, 0.7186, 0.8347], ["O", 0.1816, 0.2686, 0.2345], ["O", 0.0713, 0.5369, 0.615], ["Zn", 0.1824, 0.2592, 0.4917], ["O", 0.591, 0.1101, 0.3637], ["O", 0.5286, 0.0749, 0.5791], ["O", 0.2793, 0.5072, 0.7665], ["O", 0.3572, 0.1419, 0.6411], ["Zn", 0.6356, 0.1664, 0.7934], ["La", 0.3196, 0.0695, 0.557], ["O", 0.2565, 0.8335, 0.2894], ["O", 0.2729, 0.5466, 0.8734], ["O", 0.766, 0.1933, 0.4809], ["O", 0.1185, 0.072, 0.4559], ["O", 0.0266, 0.1698, 0.7726], ["O", 0.2524, 0.8521, 0.6087], ["Zn", 0.4522, 0.4897, 0.7533], ["Zn", 0.3662, 0.3191, 0.6431], ["O", 0.6699, 0.4414, 0.3098], ["Zn", 0.838, 0.7783, 0.356], ["O", 0.9741, 0.4848, 0.5137], ["O", 0.6418, 0.3638, 0.5211], ["Zn", 0.4645, 0.5796, 0.8825], ["O", 0.1622, 0.9133, 0.8377], ["O", 0.6805, 0.0921, 0.8534], ["O", 0.2998, 0.0351, 0.3608], ["Zn", 0.3403, 0.66, 0.814], ["Zn", 0.7268, 0.7546, 0.5525], ["O", 0.5268, 0.9373, 0.6743], ["Zn", 0.1869, 0.9515, 0.6532], ["Zn", 0.807, 0.4636, 0.4829], ["O", 0.8898, 0.9173, 0.6969], ["Zn", 0.9293, 0.3054, 0.519], ["Zn", 0.2011, 0.4692, 0.603], ["O", 0.0857, 0.9907, 0.2852], ["H", 0.8153, 0.9092, 0.2021], ["H", 0.2969, 0.6393, 0.217], ["H", 0.237, 0.2786, 0.206], ["H", 0.6954, 0.0921, 0.233], ["H", 0.5392, 0.1478, 0.8857], ["H", 0.3953, 0.3559, 0.9263], ["H", 0.6748, 0.7719, 0.8971], ["H", 0.8468, 0.7071, 0.8997]]}, "definitions": "The barrier for holes is the channel's valence edge less the insulator's, and that for electrons is the insulator's conduction edge less the channel's. By our own rule, the glass's valence edge passes over one filled level for every 20 anions, which in oxides usually puts it 0.2 to 0.7 eV under the highest, and with nitrogen can put it further. Its conduction edge passes over up to as many empty levels that are spread over fewer than ten atoms.", "run_times": ["r²SCAN and HSE06 on the channel in our DFT code, 2 runs (3 to 12 atoms): 10 to 58 s each on 16 vCPUs (AMD EPYC).", "melt, quench and vibrations of the glass with PET-MAD, 6 runs (126 atoms): 1,980 to 3,028 s each on 4 vCPUs (AMD EPYC).", "r²SCAN relaxation of the glass in our DFT code, 6 runs (126 atoms): 146 to 790 s each on 16 vCPUs (AMD EPYC).", "levels of the glass in our DFT code, once with HSE06 and twice with dielectric-dependent PBE0, 6 runs (126 atoms): 514 to 876 s each on 16 vCPUs (AMD EPYC).", "melt and quench of the film with PET-MAD, 16 runs (159 atoms): 1,170 to 3,720 s each on 4 vCPUs (AMD EPYC, Intel Xeon).", "relaxation of the sheet on the film with PET-MAD and D3, 16 runs (195 atoms): 300 to 738 s each on 4 vCPUs (AMD EPYC, Intel Xeon).", "r²SCAN+rVV10 relaxation of the stack in our DFT code, 16 runs (195 atoms): 84 to 333 s each on 16 vCPUs (AMD EPYC, Intel Xeon)."]}